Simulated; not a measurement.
{"material": "amorphous SiO₂/largely crystalline HfO₂ with an oxide layer of Yb", "family": "dipole layers between amorphous silica and largely crystalline hafnia", "design": {"dopant": "Yb", "codopant": null, "share": 50}, "added_cations_1e14_per_cm2": {"Yb": 7.26}, "method": "Learned potentials made this structure. NEP89 quenched the two films, and PET-MAD relaxed them, and then, with every mass set to 25 u, melted the middle of the stack at 5000 K, held it at 3200 K for 4.5 ps, cooled it to 1400 K in 9 ps and then to 100 K, and relaxed it. r²SCAN in VASP at 420 eV (PAW, Γ point, dipole correction) then relaxed it for up to 12 steps, towards 0.12 eV/Å. Atoms tagged 0 stayed where the potentials put them, and those tagged 2 moved as one body. A threshold shift is the vacuum step of a blank, which is the same stack with a layer of HfO₂, less this stack's. The learned potential is poor for open 4f shells, so it melted Lu in place of Yb, and only the DFT relaxation tells the two apart. There Yb is trivalent, with its 4f electrons held in the core, so their levels are left out of the gap. Our DFT code has no PAW file of Eu, Gd or Yb with 4f in the core, so VASP calculated these cells. The undoped ones are our DFT code's.", "check_against_measurements": "This method missed its check: for six elements, differences between mean shifts were 0.32 V off, where 0.25 was allowed and predicting no change gives 0.44. That supports a large change's direction, and not its size. The other quantities are unchecked. No measured shift was compared for Yb.", "limits": "There is no silicon channel, gate metal or fixed charge, and the layer was put at the interface by hand. The potentials have no explicit long-range electrostatics. PET-MAD's energies favour large dipoles more than r²SCAN's do, so it probably exaggerates differences between layers. The slab's free faces can set its gap. The melt's height is fixed by an assumed volume for each oxide, which the added thickness mostly repeats.", "note": "This is one small glass. Its step scatters from glass to glass by 0.6 to 1.2 V, depending on the layer, so only the mean of many is a prediction. A state's shares are of its weight inside VASP's PAW spheres, and another division would give other shares.", "zero_of_the_shifts": "The blank only adds HfO₂ to HfO₂, which should shift nothing, yet its vacuum step lies 0.26 ± 0.05 V from that of the stack with no layer, for an unknown cause. So the zero of these shifts is unsure by about that much, and those from the blank were mostly more negative than the measured ones.", "threshold_shift_of_all_cells_V": {"mean": -0.272, "standard_error": 0.088, "cells": 127, "mean_from_the_stack_with_no_layer": -0.004}, "r2SCAN": {"vacuum_step_hafnia_less_silica_eV": -0.785, "slab_gap_eV": 4.091, "highest_filled_state_shares": {"Si": 0.0, "O": 0.93, "Hf": 0.07, "Yb": 0.0}, "lowest_empty_state_shares": {"Si": 0.01, "O": 0.19, "Hf": 0.54, "Yb": 0.25}, "threshold_shift_V": -1.298, "largest_force_left_eV_per_angstrom": 0.755, "dopants": {"Yb": {"effective_coordination_number": 5.13, "oxygen_bond_angstrom": 2.198, "share_of_its_oxygens_on_Si": 0.44, "share_of_its_oxygens_on_Hf": 0.72}}, "Si_O_Si_bridges": 38, "oxygens_on_one_Si": 20, "O_O_bonds": 0}, "structure_from_the_learned_potentials": {"cell_angstrom": [10.5, 10.5, 29.0], "elements": "Si Si Si O O Si O Si O O O O O Si O Si O Si O O O Si O O Si O O O O O Si Si Si O Si Si O Si O O O O Si O Si O O O O O Si Si O O O Si Si O O O Si O O Si O O O O O O O O Hf O O O Hf O O O O O O O O O O O Hf Hf O O O O Hf O Hf Hf Hf Hf Hf O O O O Hf O Hf O Hf Hf O O O O Hf O O Hf O Hf Hf Hf O O Hf Hf O Hf Hf O O O O Hf O O O O O O O O O Yb O O Yb O Yb Yb Yb O O O O O O O Yb Yb O Yb O", "tags": "10000010011110101010001000001111110011000001101000111111111011110110100012221221221222211111122111212121121212221121112221122111221221211122122111111111111111111111", "positions_angstrom": [[4.502, 6.492, 12.044], [4.351, 6.326, 8.904], [2.448, 8.462, 8.056], [2.838, 4.144, 6.216], [7.627, 9.33, 5.358], [5.653, 1.527, 7.805], [4.992, 0.886, 9.158], [7.677, 0.293, 6.052], [6.146, 0.677, 6.486], [9.818, 10.333, 11.94], [7.441, 9.378, 11.606], [4.088, 6.32, 10.503], [4.162, 5.047, 12.777], [7.079, 5.138, 6.158], [6.182, 8.742, 14.237], [1.261, 4.443, 6.465], [1.674, 3.773, 10.418], [0.442, 7.311, 6.406], [6.074, 6.684, 12.494], [1.574, 8.473, 6.672], [0.241, 3.421, 5.664], [9.214, 2.897, 5.981], [9.538, 8.196, 12.904], [8.537, 1.519, 5.321], [8.112, 7.9, 5.988], [5.745, 7.101, 8.746], [7.882, 7.853, 7.609], [10.353, 6.924, 7.857], [9.482, 4.125, 9.896], [2.876, 8.149, 15.794], [0.15, 7.463, 9.388], [8.963, 8.932, 11.567], [8.373, 4.947, 10.81], [0.607, 6.117, 10.16], [7.291, 6.694, 8.598], [4.309, 4.074, 6.894], [2.554, 4.073, 19.053], [6.379, 7.149, 14.074], [3.362, 9.729, 8.404], [4.557, 2.524, 7.206], [8.149, 4.062, 5.596], [8.451, 0.153, 7.47], [8.473, 1.536, 8.338], [9.547, 8.335, 10.183], [3.628, 0.196, 9.686], [7.405, 5.312, 7.75], [1.43, 8.443, 9.313], [3.285, 7.091, 7.97], [7.002, 2.208, 8.408], [9.685, 7.836, 5.554], [4.103, 4.537, 18.76], [9.346, 1.317, 11.402], [7.982, 6.331, 9.999], [5.313, 1.872, 12.746], [9.14, 5.31, 12.162], [1.526, 7.328, 15.897], [3.274, 9.298, 12.453], [8.963, 1.211, 9.848], [0.294, 8.177, 15.217], [4.376, 4.826, 8.329], [1.776, 2.335, 11.133], [6.993, 4.12, 11.056], [1.705, 9.378, 12.642], [0.524, 4.579, 9.615], [0.984, 4.418, 8.085], [2.432, 1.243, 10.087], [3.895, 9.784, 11.018], [9.368, 2.627, 7.578], [6.924, 1.298, 17.95], [7.318, 6.586, 5.423], [1.026, 5.926, 5.828], [5.529, 4.662, 5.968], [0.576, 9.806, 19.448], [3.882, 6.288, 21.856], [6.369, 1.041, 23.615], [3.882, 9.787, 21.858], [6.291, 2.678, 19.513], [6.411, 6.288, 21.658], [1.164, 6.284, 21.679], [4.928, 3.356, 17.87], [6.368, 4.539, 23.613], [3.57, 1.034, 23.676], [4.05, 10.224, 13.578], [8.809, 8.036, 23.679], [1.124, 4.534, 23.635], [6.369, 8.044, 23.608], [9.138, 2.781, 21.864], [9.412, 0.48, 15.103], [8.219, 0.036, 16.853], [3.99, 9.875, 19.39], [7.339, 8.877, 17.128], [10.485, 4.608, 19.943], [7.149, 4.101, 13.99], [6.411, 9.795, 21.654], [2.421, 6.285, 23.259], [7.466, 3.203, 16.289], [6.147, 7.638, 18.378], [0.226, 9.776, 13.945], [10.256, 1.032, 22.159], [1.006, 2.786, 19.556], [7.662, 9.786, 23.243], [1.618, 0.559, 14.72], [1.165, 9.786, 21.678], [8.193, 1.726, 12.475], [4.712, 3.244, 14.875], [2.42, 2.783, 23.258], [7.71, 7.32, 19.461], [10.253, 4.532, 22.161], [10.142, 10.293, 17.681], [7.662, 6.285, 23.246], [2.42, 9.785, 23.259], [9.138, 9.784, 21.862], [4.969, 8.226, 20.012], [4.037, 0.918, 16.054], [6.413, 2.784, 21.656], [5.712, 2.136, 16.355], [2.149, 0.824, 18.804], [6.825, 0.819, 15.214], [7.661, 2.782, 23.245], [3.569, 8.035, 23.675], [5.0, 4.537, 22.139], [5.866, 3.728, 12.638], [8.713, 5.65, 19.301], [1.166, 2.779, 21.677], [3.884, 2.786, 21.86], [7.691, 5.16, 16.059], [3.276, 1.766, 14.23], [2.312, 8.744, 19.206], [4.999, 8.039, 22.137], [5.001, 1.037, 22.139], [1.557, 5.964, 14.903], [1.125, 8.036, 23.636], [8.808, 4.532, 23.677], [9.227, 5.459, 17.376], [10.254, 8.035, 22.161], [7.752, 3.975, 19.456], [10.381, 1.138, 20.085], [3.962, 6.081, 18.356], [1.125, 1.037, 23.636], [8.811, 1.032, 23.677], [0.345, 2.754, 17.658], [9.139, 6.284, 21.867], [3.568, 4.536, 23.674], [4.982, 1.082, 19.999], [0.595, 4.527, 16.494], [6.569, 5.919, 17.457], [9.615, 4.396, 15.004], [6.436, 0.092, 13.026], [1.239, 6.58, 17.328], [4.566, 9.316, 15.634], [9.847, 6.271, 13.772], [8.556, 2.546, 14.479], [4.838, 9.289, 17.733], [5.285, 6.395, 15.021], [7.86, 6.668, 14.604], [2.169, 3.154, 15.494], [2.625, 2.398, 12.484], [0.235, 2.096, 11.624], [5.057, 4.295, 20.049], [1.398, 1.16, 16.781], [3.615, 5.072, 14.888], [10.48, 7.923, 19.954], [1.832, 6.657, 19.453], [3.684, 7.725, 12.68]]}, "structure_after_r2SCAN": {"cell_angstrom": [10.5, 10.5, 29.0], "elements": "Si Si Si O O Si O Si O O O O O Si O Si O Si O O O Si O O Si O O O O O Si Si Si O Si Si O Si O O O O Si O Si O O O O O Si Si O O O Si Si O O O Si O O Si O O O O O O O O Hf O O O Hf O O O O O O O O O O O Hf Hf O O O O Hf O Hf Hf Hf Hf Hf O O O O Hf O Hf O Hf Hf O O O O Hf O O Hf O Hf Hf Hf O O Hf Hf O Hf Hf O O O O Hf O O O O O O O O O Yb O O Yb O Yb Yb Yb O O O O O O O Yb Yb O Yb O", "tags": "10000010011110101010001000001111110011000001101000111111111011110110100012221221221222211111122111212121121212221121112221122111221221211122122111111111111111111111", "positions_angstrom": [[4.625, 6.382, 12.054], [4.351, 6.326, 8.904], [2.448, 8.462, 8.056], [2.838, 4.144, 6.216], [7.627, 9.33, 5.358], [5.653, 1.527, 7.805], [5.01, 0.886, 9.154], [7.677, 0.293, 6.052], [6.146, 0.677, 6.486], [9.903, 10.256, 11.883], [7.504, 9.368, 11.497], [4.159, 6.248, 10.516], [4.342, 4.972, 12.836], [7.079, 5.138, 6.158], [6.499, 8.733, 14.139], [1.261, 4.443, 6.465], [1.682, 3.716, 10.42], [0.442, 7.311, 6.406], [6.215, 6.633, 12.456], [1.574, 8.473, 6.672], [0.241, 3.421, 5.664], [9.214, 2.897, 5.981], [9.598, 8.095, 12.805], [8.537, 1.519, 5.321], [8.112, 7.9, 5.988], [5.745, 7.101, 8.746], [7.882, 7.853, 7.609], [10.353, 6.924, 7.857], [9.485, 4.078, 9.861], [2.972, 7.919, 15.832], [0.182, 7.42, 9.383], [9.005, 8.876, 11.505], [8.368, 4.889, 10.783], [0.624, 6.076, 10.164], [7.291, 6.694, 8.598], [4.309, 4.074, 6.894], [2.602, 3.483, 18.906], [6.604, 7.134, 13.997], [3.362, 9.729, 8.404], [4.557, 2.524, 7.206], [8.149, 4.062, 5.596], [8.451, 0.153, 7.47], [8.473, 1.536, 8.338], [9.552, 8.298, 10.109], [3.666, 0.165, 9.678], [7.405, 5.312, 7.75], [1.454, 8.406, 9.323], [3.285, 7.091, 7.97], [7.002, 2.208, 8.408], [9.685, 7.836, 5.554], [4.096, 3.9, 18.419], [9.416, 1.246, 11.366], [7.977, 6.29, 9.993], [5.349, 1.806, 12.854], [9.177, 5.23, 12.114], [1.626, 7.1, 15.805], [3.399, 9.164, 12.331], [9.022, 1.183, 9.817], [0.471, 7.958, 15.0], [4.376, 4.826, 8.329], [1.832, 2.286, 11.15], [6.999, 4.063, 11.069], [1.811, 9.224, 12.446], [0.535, 4.536, 9.622], [0.984, 4.418, 8.085], [2.462, 1.182, 10.102], [3.996, 9.656, 10.903], [9.368, 2.627, 7.578], [7.186, 1.069, 17.784], [7.318, 6.586, 5.423], [1.026, 5.926, 5.828], [5.529, 4.662, 5.968], [0.799, 9.464, 19.214], [4.01, 5.942, 21.604], [6.498, 0.696, 23.364], [4.01, 9.441, 21.606], [6.425, 2.347, 19.3], [6.54, 5.942, 21.407], [1.293, 5.938, 21.428], [5.045, 2.72, 17.739], [6.497, 4.193, 23.361], [3.698, 0.688, 23.424], [4.225, 10.054, 13.413], [8.937, 7.69, 23.427], [1.252, 4.188, 23.384], [6.497, 7.698, 23.357], [9.267, 2.435, 21.612], [9.876, 0.455, 15.057], [8.471, -0.095, 16.679], [4.118, 9.552, 19.118], [7.646, 8.734, 16.915], [10.558, 4.31, 19.753], [7.282, 3.985, 14.0], [6.539, 9.449, 21.403], [2.549, 5.939, 23.007], [7.704, 3.07, 16.234], [6.518, 7.599, 18.18], [0.441, 9.597, 13.772], [10.385, 0.687, 21.907], [0.935, 2.499, 19.347], [7.79, 9.44, 22.992], [1.953, 0.191, 14.597], [1.294, 9.44, 21.426], [8.255, 1.653, 12.418], [4.846, 3.223, 14.931], [2.549, 2.438, 23.007], [7.974, 7.189, 19.349], [10.382, 4.187, 21.91], [10.294, 9.954, 17.51], [7.79, 5.94, 22.994], [2.549, 9.439, 23.008], [9.266, 9.438, 21.61], [5.159, 7.886, 19.719], [4.509, 0.662, 15.709], [6.542, 2.438, 21.404], [5.983, 1.949, 16.115], [2.303, 0.278, 18.447], [7.293, 0.778, 15.011], [7.79, 2.436, 22.993], [3.697, 7.689, 23.423], [5.128, 4.192, 21.888], [5.941, 3.654, 12.699], [8.776, 5.417, 19.234], [1.294, 2.433, 21.425], [4.013, 2.44, 21.608], [7.933, 5.001, 16.0], [3.46, 1.64, 14.191], [2.519, 8.305, 19.149], [5.127, 7.693, 21.886], [5.13, 0.691, 21.887], [1.775, 5.723, 14.861], [1.253, 7.69, 23.384], [8.936, 4.186, 23.425], [9.393, 5.198, 17.352], [10.383, 7.689, 21.909], [7.79, 3.752, 19.322], [10.531, 0.757, 19.848], [3.792, 5.101, 17.386], [1.254, 0.691, 23.384], [8.94, 0.686, 23.426], [0.302, 2.468, 17.468], [9.267, 5.939, 21.615], [3.696, 4.191, 23.422], [5.131, 0.724, 19.782], [0.792, 4.268, 16.394], [6.722, 5.822, 17.332], [9.795, 4.33, 14.91], [6.54, 0.046, 12.962], [1.231, 6.382, 17.212], [4.667, 8.99, 15.399], [10.009, 6.175, 13.662], [8.794, 2.437, 14.384], [5.052, 9.067, 17.485], [5.403, 6.615, 14.978], [8.025, 6.527, 14.542], [2.212, 2.724, 15.476], [2.703, 2.303, 12.479], [0.289, 2.033, 11.646], [5.065, 4.03, 19.726], [1.327, 0.861, 16.52], [3.913, 5.113, 15.188], [10.628, 7.578, 19.745], [1.814, 6.347, 19.308], [3.8, 7.619, 12.674]]}, "run_times": ["melt and quench of 2 cells with the learned potential PET-MAD, 64 runs (164 atoms): 2,050 to 5,884 s each on 4 vCPUs (AMD EPYC, Intel Xeon).", "r²SCAN relaxation in VASP, 128 runs (164 atoms): 921 to 14,231 s each on 16 vCPUs (AMD EPYC, Intel Xeon).", "HSE06 single point in VASP, 4 runs (164 atoms): 1,206 to 1,840 s each on 16 vCPUs (AMD EPYC)."]}